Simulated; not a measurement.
{"formula": "Sc4ON", "space_group": "Imma", "property": "electric field gradients and quadrupole couplings", "method": {"name": "r²SCAN", "program": "dft", "known_error": "In our tests on 74 crystals, none a known magnet or with a U, 83 quadrupole couplings lay typically 10% from the measured ones, but small ones can be far off, and in four salts with nearly degenerate d orbitals Fe's Mössbauer splittings were mostly 1.6 to 3 times too large."}, "notes": ["The gradients are for atoms at rest. Vzz is the tensor's principal value of largest size. A coupling is the size of eQVzz/h, for the isotope's tabulated quadrupole moment Q (Stone, IAEA, INDC(NDS)-0833, 2021). A site's number counts its element's sites in the structure's order.", "The gradients are those of the magnetic state, whose order, uneven filling of the orbitals or slight distortion can give a site a gradient or an asymmetry that the structure's symmetry forbids. Where it makes a site's atoms differ, the largest is given. An NQR line leaves out the hyperfine field of that order, which would split it."], "caution": "Some of these results are doubtful; see the notes after them.", "values": {"sites": {"Sc1": {"Vzz_1e21_V_per_m2": 2.46, "asymmetry": 0.37, "Vzz_axis": "towards a neighbouring O", "isotope": "45Sc", "quadrupole_coupling_size_MHz": 13.1, "highest_NQR_line_MHz": 2.76}, "Sc2": {"Vzz_1e21_V_per_m2": -2.58, "asymmetry": 0.28, "Vzz_axis": "at 14° to its shortest bond (to N)", "isotope": "45Sc", "quadrupole_coupling_size_MHz": 13.7, "highest_NQR_line_MHz": 2.92}, "O": {"Vzz_1e21_V_per_m2": 0.39, "asymmetry": 0.49, "isotope": "17O", "quadrupole_coupling_size_MHz": 0.244, "highest_NQR_line_MHz": 0.07}, "N": {"Vzz_1e21_V_per_m2": -0.37, "asymmetry": 0.11, "isotope": "14N", "quadrupole_coupling_size_MHz": 0.181, "highest_NQR_line_MHz": 0.141}}}, "structure": {"cell": {"a": 6.431, "b": 6.435, "c": 9.076}, "sites": [["Sc", "8h", 0, 0.0129, 0.2467], ["Sc", "8i", 0.2412, 0.25, 0.007], ["O", "4a", 0, 0, 0], ["N", "4c", 0.25, 0.25, 0.25]], "relaxed_in": "r²SCAN", "starting_structure": "a calculated one from the Alexandria database"}, "ground_state": {"method": "r²SCAN", "program": "dft", "energy_above_hull_meV_per_atom": 85, "magnetic_order": "ferromagnetic", "kind_of_order_is_decided_in_this_method": false}, "notes_on_the_results": {"notes": ["At O and N, a coarser mesh of k-points may change the gradient by up to a quarter, or by 0.04 × 10²¹ V/m² where it is small.", "The remaining notes are on the crystal's structure and ground state.", "The magnetic order is undecided, since a rougher run with opposed spins, which are slight within the atomic spheres, ended near or below parallel spins and wasn't followed up. DFT often gives a metal weak moments that the real one lacks, so this one's may not be real."]}, "run_times": {"this_property": ["r²SCAN single point with electric field gradients, 2 runs (12 atoms, spin-polarised): 36 s (10×10×10 k-mesh) and 45 s (8×8×8 k-mesh) on 16 vCPUs (Intel Xeon)."]}}